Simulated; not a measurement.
{"material": "amorphous Si₀.₇Ge₀.₃O₂ on GaN", "family": "amorphous insulators on GaN and silicon carbide", "design": {"channel": "GaN", "host": "Si", "guest": "Ge", "share": 0.3, "nitrogen": 0}, "what": "one periodic stack of amorphous Si₀.₇Ge₀.₃O₂ and GaN(0001), with two interfaces", "formula": "Ga120Ge12H18N120O89Si28", "method": "Quenched from the melt with the learned potential PET-MAD, and partly relaxed in r²SCAN with the channel's inner planes held. The barriers use this stack's line-up, HSE06 edges for the channel, and dielectric-dependent PBE0 edges for the vibrating glass. The channel is two mirrored halves, whose backs are capped with hydrogen and face each other across a gap.", "check_against_measurements": {"summary": "Barriers for holes were compared with 18 photoemission values from three groups, mostly of simple oxides on GaN. A change of insulator within one group's values was 0.63 eV off, against 1.03 eV for predicting no change, but among the metal oxides alone it was hardly better than predicting no change. Barriers for electrons failed the same check (1.6 eV off, no better than no change), and oxynitrides, the interface's own dipole and the other properties are unchecked.", "properties": {"barrier for holes": {"bar": "missed, with an error in a change of 0.63 eV, where 0.5 was allowed and predicting no change gives 1.03", "least_change_taken_as_resolved": "0.65 eV"}}, "failed": {"barrier for electrons": "an error in a change of 1.63 eV, against a bar of 0.50 and 1.60 for predicting no change"}}, "known_limit": "Against 12 measured cases on GaN and SiC, ten of this method's conduction edges were within about 0.8 eV, as often high as low. MgO's was about 3 eV too low, and that of an oxide of Al and Ti 1.5 eV too high. So a change in the barrier for electrons between insulators was no better than predicting none.", "caveats": ["By our own rule, a cell is partly crystallised if its cations' strongest Bragg peak is over half a perfect crystal's. Glassy ones have 0.15 to 0.4 of it, and some lie between.", "The hybrid's gaps of these glasses can miss those of real films by about 2 eV either way. Silica's is 9.9 eV against a measured 8.9 (Afanas'ev and Stesmans, 2000), and MgO's barriers on GaN are 2.3 eV for holes and 0.1 for electrons, against a measured 1.2 and 2.8 (Supardan and colleagues, 2019)."], "against_photoemission": "This very pair wasn't compared. In the check's SiO₂ on GaN, the barrier for holes is within 0.1 eV of the median of 2 series of measurements (whose values span 1.2 eV). This design may miss by another amount.", "quench_ps": 13.8, "partly_crystallised": false, "strongest_bragg_peak_of_the_cations": 0.266, "barriers_ev": {"electrons": 2.58, "holes": 2.421}, "r2scan_gap_at_one_k_point_ev": 2.276, "largest_force_left_ev_angstrom": 0.06, "structure_from_learned_potential": {"lattice_angstrom": [[9.567, 5.524, 0.0], [-9.567, 5.524, 0.0], [0.0, 0.0, 48.161]], "sites_fractional": [["Ga", 0.0018, 0.5018, 0.5815], ["Ga", 0.1669, 0.832, 0.5836], ["Ga", 0.0011, 0.9999, 0.5819], ["Ga", 0.1626, 0.326, 0.5813], ["Ga", 0.3296, 0.6611, 0.5807], ["Ga", 0.3369, 0.1698, 0.5852], ["Ga", 0.5013, 0.4958, 0.584], ["Ga", 0.6611, 0.8271, 0.579], ["Ga", 0.4964, 0.9936, 0.5828], ["Ga", 0.6802, 0.333, 0.5835], ["Ga", 0.8348, 0.6633, 0.5836], ["Ga", 0.8321, 0.1659, 0.5812], ["N", 0.1695, 0.6689, 0.5678], ["N", 0.3329, 0.001, 0.5709], ["N", 0.1683, 0.1608, 0.5687], ["N", 0.3316, 0.4921, 0.5695], ["N", 0.498, 0.8298, 0.5674], ["N", 0.508, 0.3309, 0.5707], ["N", 0.6673, 0.6631, 0.5699], ["N", 0.8336, 0.9981, 0.5699], ["N", 0.6631, 0.1592, 0.5692], ["N", 0.8348, 0.4999, 0.568], ["N", 0.999, 0.8342, 0.5696], ["N", 0.9972, 0.3319, 0.5688], ["Ga", 0.167, 0.6675, 0.5282], ["Ga", 0.3328, 0.0003, 0.5298], ["Ga", 0.1676, 0.1655, 0.5285], ["Ga", 0.3335, 0.4989, 0.5288], ["Ga", 0.4991, 0.8334, 0.5278], ["Ga", 0.5013, 0.3324, 0.5298], ["Ga", 0.6671, 0.6649, 0.5289], ["Ga", 0.8341, 0.0002, 0.5284], ["Ga", 0.6654, 0.1658, 0.5287], ["Ga", 0.8332, 0.4998, 0.5285], ["Ga", 0.9999, 0.833, 0.5291], ["Ga", 0.9998, 0.334, 0.5284], ["N", 0.0, 0.5, 0.5154], ["N", 0.1667, 0.8333, 0.5154], ["N", 0.0, 0.0, 0.5154], ["N", 0.1667, 0.3333, 0.5154], ["N", 0.3333, 0.6667, 0.5154], ["N", 0.3333, 0.1667, 0.5154], ["N", 0.5, 0.5, 0.5154], ["N", 0.6667, 0.8333, 0.5154], ["N", 0.5, 0.0, 0.5154], ["N", 0.6667, 0.3333, 0.5154], ["N", 0.8333, 0.6667, 0.5154], ["N", 0.8333, 0.1667, 0.5154], ["Ga", 0.0, 0.5, 0.4747], ["Ga", 0.1667, 0.8333, 0.4747], ["Ga", 0.0, 0.0, 0.4747], ["Ga", 0.1667, 0.3333, 0.4747], ["Ga", 0.3333, 0.6667, 0.4747], ["Ga", 0.3333, 0.1667, 0.4747], ["Ga", 0.5, 0.5, 0.4747], ["Ga", 0.6667, 0.8333, 0.4747], ["Ga", 0.5, 0.0, 0.4747], ["Ga", 0.6667, 0.3333, 0.4747], ["Ga", 0.8333, 0.6667, 0.4747], ["Ga", 0.8333, 0.1667, 0.4747], ["N", 0.1667, 0.6667, 0.4614], ["N", 0.3333, 1.0, 0.4614], ["N", 0.1667, 0.1667, 0.4614], ["N", 0.3333, 0.5, 0.4614], ["N", 0.5, 0.8333, 0.4614], ["N", 0.5, 0.3333, 0.4614], ["N", 0.6667, 0.6667, 0.4614], ["N", 0.8333, 1.0, 0.4614], ["N", 0.6667, 0.1667, 0.4614], ["N", 0.8333, 0.5, 0.4614], ["N", 0.0, 0.8333, 0.4614], ["N", 1.0, 0.3333, 0.4614], ["Ga", 0.1667, 0.6667, 0.4208], ["Ga", 0.3333, 1.0, 0.4208], ["Ga", 0.1667, 0.1667, 0.4208], ["Ga", 0.3333, 0.5, 0.4208], ["Ga", 0.5, 0.8333, 0.4208], ["Ga", 0.5, 0.3333, 0.4208], ["Ga", 0.6667, 0.6667, 0.4208], ["Ga", 0.8333, 1.0, 0.4208], ["Ga", 0.6667, 0.1667, 0.4208], ["Ga", 0.8333, 0.5, 0.4208], ["Ga", 0.0, 0.8333, 0.4208], ["Ga", 1.0, 0.3333, 0.4208], ["N", 0.0, 0.5, 0.4075], ["N", 0.1667, 0.8333, 0.4075], ["N", 0.0, 0.0, 0.4075], ["N", 0.1667, 0.3333, 0.4075], ["N", 0.3333, 0.6667, 0.4075], ["N", 0.3333, 0.1667, 0.4075], ["N", 0.5, 0.5, 0.4075], ["N", 0.6667, 0.8333, 0.4075], ["N", 0.5, 0.0, 0.4075], ["N", 0.6667, 0.3333, 0.4075], ["N", 0.8333, 0.6667, 0.4075], ["N", 0.8333, 0.1667, 0.4075], ["Ga", 0.0, 0.5, 0.3669], ["Ga", 0.1667, 0.8333, 0.3669], ["Ga", 0.0, 0.0, 0.3669], ["Ga", 0.1667, 0.3333, 0.3669], ["Ga", 0.3333, 0.6667, 0.3669], ["Ga", 0.3333, 0.1667, 0.3669], ["Ga", 0.5, 0.5, 0.3669], ["Ga", 0.6667, 0.8333, 0.3669], ["Ga", 0.5, 0.0, 0.3669], ["Ga", 0.6667, 0.3333, 0.3669], ["Ga", 0.8333, 0.6667, 0.3669], ["Ga", 0.8333, 0.1667, 0.3669], ["N", 0.1667, 0.6667, 0.3536], ["N", 0.3333, 1.0, 0.3536], ["N", 0.1667, 0.1667, 0.3536], ["N", 0.3333, 0.5, 0.3536], ["N", 0.5, 0.8333, 0.3536], ["N", 0.5, 0.3333, 0.3536], ["N", 0.6667, 0.6667, 0.3536], ["N", 0.8333, 1.0, 0.3536], ["N", 0.6667, 0.1667, 0.3536], ["N", 0.8333, 0.5, 0.3536], ["N", 0.0, 0.8333, 0.3536], ["N", 1.0, 0.3333, 0.3536], ["H", 0.3333, 1.0, 0.3324], ["H", 0.1667, 0.1667, 0.3324], ["H", 0.3333, 0.5, 0.3324], ["H", 0.5, 0.8333, 0.3324], ["H", 0.6667, 0.6667, 0.3324], ["H", 0.6667, 0.1667, 0.3324], ["H", 0.8333, 0.5, 0.3324], ["H", 0.0, 0.8333, 0.3324], ["H", 1.0, 0.3333, 0.3324], ["Ga", 0.0037, 0.5026, 0.0022], ["Ga", 0.173, 0.8338, 0.0032], ["Ga", 0.0028, 0.0069, 0.0017], ["Ga", 0.1719, 0.3339, 0.0032], ["Ga", 0.3378, 0.6684, 0.0007], ["Ga", 0.3342, 0.1625, 0.9992], ["Ga", 0.5063, 0.5039, 0.9999], ["Ga", 0.6683, 0.8373, 0.0007], ["Ga", 0.5047, 0.0031, 0.9991], ["Ga", 0.6711, 0.3424, 0.9953], ["Ga", 0.8371, 0.6751, 0.9993], ["Ga", 0.8379, 0.169, 0.9976], ["N", 0.17, 0.6645, 0.0149], ["N", 0.3403, 0.0023, 0.0145], ["N", 0.1734, 0.1699, 0.0146], ["N", 0.3389, 0.5009, 0.0139], ["N", 0.5008, 0.835, 0.0135], ["N", 0.5027, 0.3333, 0.0113], ["N", 0.6728, 0.6707, 0.014], ["N", 0.8335, 0.0039, 0.0137], ["N", 0.674, 0.1764, 0.0108], ["N", 0.8373, 0.5074, 0.0115], ["N", 0.0026, 0.8375, 0.0129], ["N", 0.0031, 0.3347, 0.0137], ["Ga", 0.1675, 0.6661, 0.0547], ["Ga", 0.3354, 0.0012, 0.0542], ["Ga", 0.1684, 0.167, 0.0546], ["Ga", 0.3348, 0.5005, 0.0542], ["Ga", 0.5001, 0.8339, 0.0538], ["Ga", 0.5006, 0.3329, 0.0526], ["Ga", 0.6677, 0.6673, 0.0541], ["Ga", 0.8328, 0.0008, 0.0539], ["Ga", 0.6682, 0.1688, 0.0523], ["Ga", 0.8327, 0.5005, 0.0532], ["Ga", 0.9995, 0.8334, 0.0539], ["Ga", 0.9995, 0.3325, 0.0541], ["N", 0.0, 0.5, 0.0672], ["N", 0.1667, 0.8333, 0.0672], ["N", 0.0, 0.0, 0.0672], ["N", 0.1667, 0.3333, 0.0672], ["N", 0.3333, 0.6667, 0.0672], ["N", 0.3333, 0.1667, 0.0672], ["N", 0.5, 0.5, 0.0672], ["N", 0.6667, 0.8333, 0.0672], ["N", 0.5, 0.0, 0.0672], ["N", 0.6667, 0.3333, 0.0672], ["N", 0.8333, 0.6667, 0.0672], ["N", 0.8333, 0.1667, 0.0672], ["Ga", 0.0, 0.5, 0.1079], ["Ga", 0.1667, 0.8333, 0.1079], ["Ga", 0.0, 0.0, 0.1079], ["Ga", 0.1667, 0.3333, 0.1079], ["Ga", 0.3333, 0.6667, 0.1079], ["Ga", 0.3333, 0.1667, 0.1079], ["Ga", 0.5, 0.5, 0.1079], ["Ga", 0.6667, 0.8333, 0.1079], ["Ga", 0.5, 0.0, 0.1079], ["Ga", 0.6667, 0.3333, 0.1079], ["Ga", 0.8333, 0.6667, 0.1079], ["Ga", 0.8333, 0.1667, 0.1079], ["N", 0.1667, 0.6667, 0.1211], ["N", 0.3333, 1.0, 0.1211], ["N", 0.1667, 0.1667, 0.1211], ["N", 0.3333, 0.5, 0.1211], ["N", 0.5, 0.8333, 0.1211], ["N", 0.5, 0.3333, 0.1211], ["N", 0.6667, 0.6667, 0.1211], ["N", 0.8333, 1.0, 0.1211], ["N", 0.6667, 0.1667, 0.1211], ["N", 0.8333, 0.5, 0.1211], ["N", 0.0, 0.8333, 0.1211], ["N", 1.0, 0.3333, 0.1211], ["Ga", 0.1667, 0.6667, 0.1618], ["Ga", 0.3333, 1.0, 0.1618], ["Ga", 0.1667, 0.1667, 0.1618], ["Ga", 0.3333, 0.5, 0.1618], ["Ga", 0.5, 0.8333, 0.1618], ["Ga", 0.5, 0.3333, 0.1618], ["Ga", 0.6667, 0.6667, 0.1618], ["Ga", 0.8333, 1.0, 0.1618], ["Ga", 0.6667, 0.1667, 0.1618], ["Ga", 0.8333, 0.5, 0.1618], ["Ga", 0.0, 0.8333, 0.1618], ["Ga", 1.0, 0.3333, 0.1618], ["N", 0.0, 0.5, 0.1751], ["N", 0.1667, 0.8333, 0.1751], ["N", 0.0, 0.0, 0.1751], ["N", 0.1667, 0.3333, 0.1751], ["N", 0.3333, 0.6667, 0.1751], ["N", 0.3333, 0.1667, 0.1751], ["N", 0.5, 0.5, 0.1751], ["N", 0.6667, 0.8333, 0.1751], ["N", 0.5, 0.0, 0.1751], ["N", 0.6667, 0.3333, 0.1751], ["N", 0.8333, 0.6667, 0.1751], ["N", 0.8333, 0.1667, 0.1751], ["Ga", 0.0, 0.5, 0.2157], ["Ga", 0.1667, 0.8333, 0.2157], ["Ga", 0.0, 0.0, 0.2157], ["Ga", 0.1667, 0.3333, 0.2157], ["Ga", 0.3333, 0.6667, 0.2157], ["Ga", 0.3333, 0.1667, 0.2157], ["Ga", 0.5, 0.5, 0.2157], ["Ga", 0.6667, 0.8333, 0.2157], ["Ga", 0.5, 0.0, 0.2157], ["Ga", 0.6667, 0.3333, 0.2157], ["Ga", 0.8333, 0.6667, 0.2157], ["Ga", 0.8333, 0.1667, 0.2157], ["N", 0.1667, 0.6667, 0.229], ["N", 0.3333, 1.0, 0.229], ["N", 0.1667, 0.1667, 0.229], ["N", 0.3333, 0.5, 0.229], ["N", 0.5, 0.8333, 0.229], ["N", 0.5, 0.3333, 0.229], ["N", 0.6667, 0.6667, 0.229], ["N", 0.8333, 1.0, 0.229], ["N", 0.6667, 0.1667, 0.229], ["N", 0.8333, 0.5, 0.229], ["N", 0.0, 0.8333, 0.229], ["N", 1.0, 0.3333, 0.229], ["H", 0.3333, 1.0, 0.2502], ["H", 0.1667, 0.1667, 0.2502], ["H", 0.3333, 0.5, 0.2502], ["H", 0.5, 0.8333, 0.2502], ["H", 0.6667, 0.6667, 0.2502], ["H", 0.6667, 0.1667, 0.2502], ["H", 0.8333, 0.5, 0.2502], ["H", 0.0, 0.8333, 0.2502], ["H", 1.0, 0.3333, 0.2502], ["Si", 0.9002, 0.3217, 0.7423], ["O", 0.9704, 0.2766, 0.8208], ["Ge", 0.2352, 0.9625, 0.9457], ["O", 0.7316, 0.6937, 0.81], ["O", 0.1238, 0.046, 0.7399], ["Si", 0.6085, 0.881, 0.6862], ["O", 0.4843, 0.7986, 0.664], ["Si", 0.9839, 0.5022, 0.9293], ["O", 0.9433, 0.6819, 0.7191], ["O", 0.5298, 0.9973, 0.9623], ["O", 0.0364, 0.1639, 0.9165], ["Si", 0.0336, 0.0022, 0.7689], ["O", 0.6028, 0.7791, 0.7107], ["O", 0.078, 0.9152, 0.9288], ["O", 0.4934, 0.863, 0.7506], ["Si", 0.3611, 0.8238, 0.859], ["O", 0.6121, 0.4536, 0.8437], ["O", 0.4883, 0.9568, 0.6204], ["O", 0.0929, 0.2423, 0.6145], ["O", 0.0204, 0.1349, 0.859], ["O", 0.0244, 0.0537, 0.9655], ["O", 0.9979, 0.6353, 0.6642], ["Si", 0.747, 0.725, 0.777], ["O", 0.0694, 0.4142, 0.7388], ["Si", 0.6508, 0.6824, 0.9494], ["O", 0.602, 0.0021, 0.9089], ["O", 0.8739, 0.8764, 0.7669], ["O", 0.7852, 0.3717, 0.854], ["Si", 0.7281, 0.6188, 0.839], ["O", 0.1303, 0.9234, 0.6766], ["Ge", 0.7926, 0.5435, 0.7341], ["Si", 0.8961, 0.1418, 0.8426], ["Si", 0.346, 0.0996, 0.8616], ["O", 0.8327, 0.2264, 0.7149], ["O", 0.7149, 0.2102, 0.6653], ["O", 0.8709, 0.815, 0.6764], ["Si", 0.9423, 0.7635, 0.9283], ["O", 0.7084, 0.407, 0.9587], ["O", 0.3312, 0.1971, 0.6228], ["Si", 0.6912, 0.3502, 0.927], ["O", 0.5957, 0.2345, 0.7093], ["O", 0.1989, 0.7158, 0.7496], ["O", 0.9834, 0.6431, 0.9259], ["O", 0.6773, 0.6914, 0.8615], ["Ge", 0.0119, 0.9711, 0.6625], ["Si", 0.9307, 0.5174, 0.8482], ["O", 0.295, 0.7539, 0.8291], ["O", 0.5425, 0.5357, 0.963], ["O", 0.6456, 0.8422, 0.6194], ["O", 0.5035, 0.3428, 0.6699], ["O", 0.1305, 0.504, 0.92], ["O", 0.8549, 0.221, 0.7696], ["O", 0.3129, 0.1248, 0.9621], ["O", 0.7518, 0.9596, 0.6671], ["O", 0.8798, 0.6342, 0.847], ["Ge", 0.3477, 0.8821, 0.755], ["O", 0.9261, 0.9585, 0.6271], ["O", 0.3492, 0.9543, 0.9219], ["O", 0.313, 0.7002, 0.8825], ["O", 0.3324, 0.9968, 0.7322], ["Si", 0.7253, 0.7597, 0.8913], ["O", 0.0159, 0.5427, 0.8192], ["O", 0.0375, 0.5409, 0.6179], ["Ge", 0.2124, 0.5639, 0.7519], ["O", 0.2539, 0.1418, 0.8821], ["Si", 0.92, 0.1698, 0.7938], ["Si", 0.0126, 0.1716, 0.9491], ["O", 0.3121, 0.9391, 0.865], ["O", 0.5644, 0.1959, 0.9271], ["O", 0.8237, 0.712, 0.9548], ["Si", 0.2953, 0.1199, 0.7391], ["O", 0.6379, 0.4821, 0.715], ["O", 0.3663, 0.5963, 0.7353], ["O", 0.8455, 0.3652, 0.9204], ["O", 0.668, 0.4217, 0.8987], ["O", 0.8267, 0.0357, 0.8152], ["O", 0.3639, 0.6719, 0.6178], ["O", 0.036, 0.1434, 0.7791], ["O", 0.1095, 0.9519, 0.7914], ["O", 0.8334, 0.4203, 0.7454], ["O", 0.8621, 0.6475, 0.6201], ["O", 0.5959, 0.0048, 0.7006], ["O", 0.6191, 0.676, 0.9166], ["Si", 0.6604, 0.9873, 0.8796], ["O", 0.3727, 0.2491, 0.7178], ["Ge", 0.9853, 0.7523, 0.6862], ["O", 0.3503, 0.1802, 0.7706], ["O", 0.5178, 0.4939, 0.6214], ["Ge", 0.1397, 0.2083, 0.8861], ["Ge", 0.1898, 0.5795, 0.8181], ["O", 0.8067, 0.1189, 0.6223], ["Si", 0.8228, 0.2637, 0.6401], ["O", 0.0338, 0.5228, 0.8735], ["Ge", 0.1967, 0.5207, 0.8767], ["Si", 0.181, 0.4931, 0.9517], ["Si", 0.5248, 0.3285, 0.7023], ["Ge", 0.4073, 0.3533, 0.642], ["O", 0.2263, 0.4865, 0.8423], ["O", 0.5308, 0.9045, 0.8584], ["O", 0.3172, 0.6195, 0.9635], ["O", 0.7713, 0.3272, 0.6162], ["Si", 0.6882, 0.1716, 0.6977], ["O", 0.1821, 0.8153, 0.9665], ["O", 0.1348, 0.8134, 0.6209], ["O", 0.2327, 0.3913, 0.8899], ["O", 0.7716, 0.6028, 0.7655], ["O", 0.2825, 0.3911, 0.6576], ["O", 0.9771, 0.332, 0.6542], ["Si", 0.5125, 0.0331, 0.931], ["Ge", 0.2903, 0.0525, 0.7968], ["Si", 0.0084, 0.6592, 0.6303], ["O", 0.8818, 0.1842, 0.9601], ["O", 0.8683, 0.7655, 0.9001], ["Si", 0.7855, 0.969, 0.6345], ["O", 0.5122, 0.2029, 0.8671], ["O", 0.7773, 0.128, 0.8639], ["Si", 0.518, 0.7364, 0.7403], ["O", 0.6624, 0.8184, 0.9634], ["O", 0.2351, 0.5379, 0.7867], ["O", 0.1562, 0.337, 0.9606], ["O", 0.3648, 0.9492, 0.7888], ["O", 0.3195, 0.1245, 0.8294], ["Ge", 0.1074, 0.2871, 0.6491], ["O", 0.6064, 0.7117, 0.7638], ["Si", 0.4779, 0.8144, 0.6309], ["O", 0.7495, 0.9135, 0.8878], ["O", 0.0537, 0.1384, 0.6709], ["O", 0.0335, 0.4934, 0.9627], ["Si", 0.6419, 0.3608, 0.8663]]}, "structure_after_r2scan": {"lattice_angstrom": [[9.567, 5.524, 0.0], [-9.567, 5.524, 0.0], [0.0, 0.0, 48.161]], "sites_fractional": [["Ga", 0.0003, 0.502, 0.5815], ["Ga", 0.166, 0.8319, 0.5839], ["Ga", 0.0009, 0.0008, 0.5812], ["Ga", 0.1593, 0.3246, 0.5816], ["Ga", 0.3277, 0.6602, 0.5807], ["Ga", 0.3359, 0.1706, 0.5851], ["Ga", 0.4998, 0.4957, 0.584], ["Ga", 0.6593, 0.8268, 0.5797], ["Ga", 0.4948, 0.9935, 0.5828], ["Ga", 0.678, 0.3322, 0.5832], ["Ga", 0.8338, 0.6633, 0.5833], ["Ga", 0.8308, 0.1655, 0.5819], ["N", 0.1681, 0.669, 0.5678], ["N", 0.3315, 0.0014, 0.5709], ["N", 0.168, 0.1622, 0.5686], ["N", 0.3294, 0.4912, 0.5698], ["N", 0.4968, 0.8292, 0.5676], ["N", 0.507, 0.3315, 0.5707], ["N", 0.666, 0.6636, 0.5701], ["N", 0.8317, 0.9975, 0.5703], ["N", 0.6623, 0.1583, 0.5692], ["N", 0.8334, 0.4996, 0.5679], ["N", 0.9985, 0.8343, 0.5696], ["N", 0.9951, 0.3315, 0.5689], ["Ga", 0.1669, 0.6675, 0.5283], ["Ga", 0.3325, 0.0004, 0.5298], ["Ga", 0.1677, 0.166, 0.5284], ["Ga", 0.3331, 0.4987, 0.529], ["Ga", 0.499, 0.8333, 0.5279], ["Ga", 0.5012, 0.3326, 0.5297], ["Ga", 0.6668, 0.6652, 0.529], ["Ga", 0.8336, 0.0002, 0.5285], ["Ga", 0.6654, 0.1657, 0.5288], ["Ga", 0.8332, 0.4998, 0.5284], ["Ga", 0.0, 0.833, 0.529], ["Ga", 0.9994, 0.3339, 0.5285], ["N", 0.0, 0.5, 0.5154], ["N", 0.1667, 0.8333, 0.5154], ["N", 0.0, 0.0, 0.5154], ["N", 0.1667, 0.3333, 0.5154], ["N", 0.3333, 0.6667, 0.5154], ["N", 0.3333, 0.1667, 0.5154], ["N", 0.5, 0.5, 0.5154], ["N", 0.6667, 0.8333, 0.5154], ["N", 0.5, 0.0, 0.5154], ["N", 0.6667, 0.3333, 0.5154], ["N", 0.8333, 0.6667, 0.5154], ["N", 0.8333, 0.1667, 0.5154], ["Ga", 0.0, 0.5, 0.4747], ["Ga", 0.1667, 0.8333, 0.4747], ["Ga", 0.0, 0.0, 0.4747], ["Ga", 0.1667, 0.3333, 0.4747], ["Ga", 0.3333, 0.6667, 0.4747], ["Ga", 0.3333, 0.1667, 0.4747], ["Ga", 0.5, 0.5, 0.4747], ["Ga", 0.6667, 0.8333, 0.4747], ["Ga", 0.5, 0.0, 0.4747], ["Ga", 0.6667, 0.3333, 0.4747], ["Ga", 0.8333, 0.6667, 0.4747], ["Ga", 0.8333, 0.1667, 0.4747], ["N", 0.1667, 0.6667, 0.4614], ["N", 0.3333, 1.0, 0.4614], ["N", 0.1667, 0.1667, 0.4614], ["N", 0.3333, 0.5, 0.4614], ["N", 0.5, 0.8333, 0.4614], ["N", 0.5, 0.3333, 0.4614], ["N", 0.6667, 0.6667, 0.4614], ["N", 0.8333, 1.0, 0.4614], ["N", 0.6667, 0.1667, 0.4614], ["N", 0.8333, 0.5, 0.4614], ["N", 0.0, 0.8333, 0.4614], ["N", 1.0, 0.3333, 0.4614], ["Ga", 0.1667, 0.6667, 0.4208], ["Ga", 0.3333, 1.0, 0.4208], ["Ga", 0.1667, 0.1667, 0.4208], ["Ga", 0.3333, 0.5, 0.4208], ["Ga", 0.5, 0.8333, 0.4208], ["Ga", 0.5, 0.3333, 0.4208], ["Ga", 0.6667, 0.6667, 0.4208], ["Ga", 0.8333, 1.0, 0.4208], ["Ga", 0.6667, 0.1667, 0.4208], ["Ga", 0.8333, 0.5, 0.4208], ["Ga", 0.0, 0.8333, 0.4208], ["Ga", 1.0, 0.3333, 0.4208], ["N", 0.0, 0.5, 0.4075], ["N", 0.1667, 0.8333, 0.4075], ["N", 0.0, 0.0, 0.4075], ["N", 0.1667, 0.3333, 0.4075], ["N", 0.3333, 0.6667, 0.4075], ["N", 0.3333, 0.1667, 0.4075], ["N", 0.5, 0.5, 0.4075], ["N", 0.6667, 0.8333, 0.4075], ["N", 0.5, 0.0, 0.4075], ["N", 0.6667, 0.3333, 0.4075], ["N", 0.8333, 0.6667, 0.4075], ["N", 0.8333, 0.1667, 0.4075], ["Ga", 0.0, 0.5, 0.3669], ["Ga", 0.1667, 0.8333, 0.3669], ["Ga", 0.0, 0.0, 0.3669], ["Ga", 0.1667, 0.3333, 0.3669], ["Ga", 0.3333, 0.6667, 0.3669], ["Ga", 0.3333, 0.1667, 0.3669], ["Ga", 0.5, 0.5, 0.3669], ["Ga", 0.6667, 0.8333, 0.3669], ["Ga", 0.5, 0.0, 0.3669], ["Ga", 0.6667, 0.3333, 0.3669], ["Ga", 0.8333, 0.6667, 0.3669], ["Ga", 0.8333, 0.1667, 0.3669], ["N", 0.1667, 0.6667, 0.3536], ["N", 0.3333, 1.0, 0.3536], ["N", 0.1667, 0.1667, 0.3536], ["N", 0.3333, 0.5, 0.3536], ["N", 0.5, 0.8333, 0.3536], ["N", 0.5, 0.3333, 0.3536], ["N", 0.6667, 0.6667, 0.3536], ["N", 0.8333, 1.0, 0.3536], ["N", 0.6667, 0.1667, 0.3536], ["N", 0.8333, 0.5, 0.3536], ["N", 0.0, 0.8333, 0.3536], ["N", 1.0, 0.3333, 0.3536], ["H", 0.3333, 1.0, 0.3324], ["H", 0.1667, 0.1667, 0.3324], ["H", 0.3333, 0.5, 0.3324], ["H", 0.5, 0.8333, 0.3324], ["H", 0.6667, 0.6667, 0.3324], ["H", 0.6667, 0.1667, 0.3324], ["H", 0.8333, 0.5, 0.3324], ["H", 0.0, 0.8333, 0.3324], ["H", 1.0, 0.3333, 0.3324], ["Ga", 0.0001, 0.5031, 0.0023], ["Ga", 0.1694, 0.834, 0.0026], ["Ga", 0.9996, 0.0071, 0.0015], ["Ga", 0.1684, 0.3342, 0.0027], ["Ga", 0.335, 0.668, 0.0006], ["Ga", 0.3301, 0.1618, 0.9992], ["Ga", 0.5026, 0.5029, 0.9999], ["Ga", 0.6654, 0.8372, 0.0012], ["Ga", 0.5007, 0.0015, 0.9992], ["Ga", 0.6689, 0.3435, 0.9962], ["Ga", 0.8337, 0.6746, 0.9993], ["Ga", 0.8338, 0.1686, 0.9983], ["N", 0.1676, 0.6656, 0.0145], ["N", 0.3367, 0.0016, 0.0143], ["N", 0.17, 0.1706, 0.0145], ["N", 0.3355, 0.5004, 0.0138], ["N", 0.4977, 0.8343, 0.0138], ["N", 0.4993, 0.3326, 0.0115], ["N", 0.6697, 0.6698, 0.014], ["N", 0.8308, 0.0038, 0.014], ["N", 0.6697, 0.1754, 0.0108], ["N", 0.835, 0.5078, 0.0122], ["N", 0.9992, 0.8379, 0.0129], ["N", 0.0004, 0.3354, 0.0136], ["Ga", 0.1673, 0.6665, 0.0545], ["Ga", 0.3348, 0.0009, 0.0541], ["Ga", 0.1679, 0.1672, 0.0545], ["Ga", 0.3342, 0.5003, 0.0542], ["Ga", 0.4995, 0.8337, 0.0539], ["Ga", 0.4999, 0.3327, 0.0527], ["Ga", 0.6674, 0.6672, 0.0541], ["Ga", 0.8326, 0.0007, 0.054], ["Ga", 0.6673, 0.1684, 0.0525], ["Ga", 0.8326, 0.5009, 0.0535], ["Ga", 0.999, 0.8335, 0.0538], ["Ga", 0.9994, 0.3327, 0.0541], ["N", 0.0, 0.5, 0.0672], ["N", 0.1667, 0.8333, 0.0672], ["N", 0.0, 0.0, 0.0672], ["N", 0.1667, 0.3333, 0.0672], ["N", 0.3333, 0.6667, 0.0672], ["N", 0.3333, 0.1667, 0.0672], ["N", 0.5, 0.5, 0.0672], ["N", 0.6667, 0.8333, 0.0672], ["N", 0.5, 0.0, 0.0672], ["N", 0.6667, 0.3333, 0.0672], ["N", 0.8333, 0.6667, 0.0672], ["N", 0.8333, 0.1667, 0.0672], ["Ga", 0.0, 0.5, 0.1079], ["Ga", 0.1667, 0.8333, 0.1079], ["Ga", 0.0, 0.0, 0.1079], ["Ga", 0.1667, 0.3333, 0.1079], ["Ga", 0.3333, 0.6667, 0.1079], ["Ga", 0.3333, 0.1667, 0.1079], ["Ga", 0.5, 0.5, 0.1079], ["Ga", 0.6667, 0.8333, 0.1079], ["Ga", 0.5, 0.0, 0.1079], ["Ga", 0.6667, 0.3333, 0.1079], ["Ga", 0.8333, 0.6667, 0.1079], ["Ga", 0.8333, 0.1667, 0.1079], ["N", 0.1667, 0.6667, 0.1211], ["N", 0.3333, 1.0, 0.1211], ["N", 0.1667, 0.1667, 0.1211], ["N", 0.3333, 0.5, 0.1211], ["N", 0.5, 0.8333, 0.1211], ["N", 0.5, 0.3333, 0.1211], ["N", 0.6667, 0.6667, 0.1211], ["N", 0.8333, 1.0, 0.1211], ["N", 0.6667, 0.1667, 0.1211], ["N", 0.8333, 0.5, 0.1211], ["N", 0.0, 0.8333, 0.1211], ["N", 1.0, 0.3333, 0.1211], ["Ga", 0.1667, 0.6667, 0.1618], ["Ga", 0.3333, 1.0, 0.1618], ["Ga", 0.1667, 0.1667, 0.1618], ["Ga", 0.3333, 0.5, 0.1618], ["Ga", 0.5, 0.8333, 0.1618], ["Ga", 0.5, 0.3333, 0.1618], ["Ga", 0.6667, 0.6667, 0.1618], ["Ga", 0.8333, 1.0, 0.1618], ["Ga", 0.6667, 0.1667, 0.1618], ["Ga", 0.8333, 0.5, 0.1618], ["Ga", 0.0, 0.8333, 0.1618], ["Ga", 1.0, 0.3333, 0.1618], ["N", 0.0, 0.5, 0.1751], ["N", 0.1667, 0.8333, 0.1751], ["N", 0.0, 0.0, 0.1751], ["N", 0.1667, 0.3333, 0.1751], ["N", 0.3333, 0.6667, 0.1751], ["N", 0.3333, 0.1667, 0.1751], ["N", 0.5, 0.5, 0.1751], ["N", 0.6667, 0.8333, 0.1751], ["N", 0.5, 0.0, 0.1751], ["N", 0.6667, 0.3333, 0.1751], ["N", 0.8333, 0.6667, 0.1751], ["N", 0.8333, 0.1667, 0.1751], ["Ga", 0.0, 0.5, 0.2157], ["Ga", 0.1667, 0.8333, 0.2157], ["Ga", 0.0, 0.0, 0.2157], ["Ga", 0.1667, 0.3333, 0.2157], ["Ga", 0.3333, 0.6667, 0.2157], ["Ga", 0.3333, 0.1667, 0.2157], ["Ga", 0.5, 0.5, 0.2157], ["Ga", 0.6667, 0.8333, 0.2157], ["Ga", 0.5, 0.0, 0.2157], ["Ga", 0.6667, 0.3333, 0.2157], ["Ga", 0.8333, 0.6667, 0.2157], ["Ga", 0.8333, 0.1667, 0.2157], ["N", 0.1667, 0.6667, 0.229], ["N", 0.3333, 1.0, 0.229], ["N", 0.1667, 0.1667, 0.229], ["N", 0.3333, 0.5, 0.229], ["N", 0.5, 0.8333, 0.229], ["N", 0.5, 0.3333, 0.229], ["N", 0.6667, 0.6667, 0.229], ["N", 0.8333, 1.0, 0.229], ["N", 0.6667, 0.1667, 0.229], ["N", 0.8333, 0.5, 0.229], ["N", 0.0, 0.8333, 0.229], ["N", 1.0, 0.3333, 0.229], ["H", 0.3333, 1.0, 0.2502], ["H", 0.1667, 0.1667, 0.2502], ["H", 0.3333, 0.5, 0.2502], ["H", 0.5, 0.8333, 0.2502], ["H", 0.6667, 0.6667, 0.2502], ["H", 0.6667, 0.1667, 0.2502], ["H", 0.8333, 0.5, 0.2502], ["H", 0.0, 0.8333, 0.2502], ["H", 1.0, 0.3333, 0.2502], ["Si", 0.8786, 0.3255, 0.743], ["O", 0.952, 0.2809, 0.8211], ["Ge", 0.2193, 0.9632, 0.9451], ["O", 0.7077, 0.6864, 0.8112], ["O", 0.1067, 0.0431, 0.7419], ["Si", 0.5925, 0.8821, 0.6874], ["O", 0.472, 0.7986, 0.6645], ["Si", 0.9715, 0.5048, 0.9288], ["O", 0.9255, 0.6613, 0.7188], ["O", 0.5051, 0.9819, 0.9623], ["O", 0.0184, 0.1638, 0.9164], ["Si", 0.0185, 0.0047, 0.7712], ["O", 0.5835, 0.7822, 0.7126], ["O", 0.0647, 0.9165, 0.9272], ["O", 0.4794, 0.8702, 0.7528], ["Si", 0.3425, 0.8245, 0.859], ["O", 0.5887, 0.4503, 0.8464], ["O", 0.4814, 0.9561, 0.6203], ["O", 0.0795, 0.2346, 0.6143], ["O", 0.0048, 0.1396, 0.8591], ["O", 0.0133, 0.0535, 0.9653], ["O", 0.9896, 0.6338, 0.6642], ["Si", 0.7288, 0.7273, 0.7786], ["O", 0.0456, 0.4302, 0.7385], ["Si", 0.6394, 0.6838, 0.9497], ["O", 0.5894, 0.0144, 0.9087], ["O", 0.8578, 0.8802, 0.7699], ["O", 0.7652, 0.3722, 0.8565], ["Si", 0.7033, 0.6152, 0.8407], ["O", 0.1124, 0.9166, 0.6786], ["Ge", 0.77, 0.5396, 0.7353], ["Si", 0.8801, 0.1454, 0.8427], ["Si", 0.3289, 0.1007, 0.8631], ["O", 0.8148, 0.2321, 0.7152], ["O", 0.7013, 0.2112, 0.6654], ["O", 0.8527, 0.8067, 0.6788], ["Si", 0.9279, 0.7653, 0.9274], ["O", 0.7076, 0.418, 0.9603], ["O", 0.3284, 0.2003, 0.6226], ["Si", 0.6805, 0.3534, 0.9291], ["O", 0.5777, 0.2371, 0.7089], ["O", 0.1843, 0.7271, 0.7536], ["O", 0.9681, 0.644, 0.9249], ["O", 0.6517, 0.6903, 0.8624], ["Ge", 0.9936, 0.9654, 0.6652], ["Si", 0.909, 0.5189, 0.8505], ["O", 0.2762, 0.7522, 0.8292], ["O", 0.5318, 0.5364, 0.9631], ["O", 0.6359, 0.8394, 0.6203], ["O", 0.4877, 0.3471, 0.6708], ["O", 0.1191, 0.5073, 0.9199], ["O", 0.8415, 0.2223, 0.7696], ["O", 0.2971, 0.123, 0.9623], ["O", 0.7378, 0.9578, 0.6687], ["O", 0.8552, 0.6333, 0.8493], ["Ge", 0.3358, 0.8918, 0.7581], ["O", 0.9131, 0.954, 0.6301], ["O", 0.3371, 0.9627, 0.9212], ["O", 0.2957, 0.7022, 0.8827], ["O", 0.3224, 0.0048, 0.7347], ["Si", 0.7054, 0.762, 0.8918], ["O", 0.9923, 0.5451, 0.8213], ["O", 0.0313, 0.5389, 0.618], ["Ge", 0.1905, 0.5712, 0.7535], ["O", 0.2341, 0.1395, 0.8835], ["Si", 0.9062, 0.1742, 0.7942], ["Si", 0.999, 0.1706, 0.9492], ["O", 0.2922, 0.939, 0.8646], ["O", 0.5544, 0.1998, 0.9323], ["O", 0.8121, 0.7144, 0.9542], ["Si", 0.2786, 0.1235, 0.741], ["O", 0.6152, 0.4828, 0.7166], ["O", 0.3458, 0.6037, 0.7374], ["O", 0.8321, 0.3653, 0.9211], ["O", 0.6497, 0.4208, 0.9013], ["O", 0.8135, 0.0391, 0.8154], ["O", 0.3549, 0.6715, 0.618], ["O", 0.0243, 0.1492, 0.7801], ["O", 0.0964, 0.9592, 0.7941], ["O", 0.7968, 0.4093, 0.7482], ["O", 0.8604, 0.6502, 0.6199], ["O", 0.5786, 0.0072, 0.7007], ["O", 0.6016, 0.6786, 0.9172], ["Si", 0.643, 0.9912, 0.8796], ["O", 0.3531, 0.2497, 0.7188], ["Ge", 0.9684, 0.7427, 0.6869], ["O", 0.3328, 0.1885, 0.7721], ["O", 0.5111, 0.4964, 0.6215], ["Ge", 0.1234, 0.21, 0.8864], ["Ge", 0.1643, 0.5772, 0.8193], ["O", 0.7947, 0.1141, 0.6232], ["Si", 0.8107, 0.2597, 0.6405], ["O", 0.0144, 0.5252, 0.8755], ["Ge", 0.1786, 0.5222, 0.8778], ["Si", 0.1684, 0.4934, 0.9515], ["Si", 0.5047, 0.33, 0.7033], ["Ge", 0.3981, 0.3557, 0.6418], ["O", 0.2013, 0.4841, 0.8433], ["O", 0.5124, 0.9066, 0.8587], ["O", 0.3057, 0.6177, 0.9635], ["O", 0.7642, 0.3249, 0.6162], ["Si", 0.6705, 0.1741, 0.6978], ["O", 0.1617, 0.8149, 0.9657], ["O", 0.1343, 0.8122, 0.6211], ["O", 0.2169, 0.3921, 0.8903], ["O", 0.7578, 0.6109, 0.7658], ["O", 0.2696, 0.3916, 0.656], ["O", 0.9652, 0.3269, 0.6544], ["Si", 0.4979, 0.0349, 0.9319], ["Ge", 0.2774, 0.0638, 0.7989], ["Si", 0.0051, 0.6595, 0.6305], ["O", 0.8683, 0.1819, 0.9606], ["O", 0.8493, 0.7677, 0.8999], ["Si", 0.7733, 0.9651, 0.6362], ["O", 0.494, 0.2009, 0.8702], ["O", 0.76, 0.1304, 0.8636], ["Si", 0.4997, 0.7414, 0.7422], ["O", 0.6525, 0.8197, 0.964], ["O", 0.2006, 0.5283, 0.7878], ["O", 0.1429, 0.3366, 0.9602], ["O", 0.356, 0.9637, 0.7915], ["O", 0.309, 0.1378, 0.8313], ["Ge", 0.0941, 0.2807, 0.649], ["O", 0.5885, 0.7152, 0.7655], ["Si", 0.4686, 0.8134, 0.6313], ["O", 0.7302, 0.9159, 0.8881], ["O", 0.0454, 0.1375, 0.6721], ["O", 0.0225, 0.496, 0.9625], ["Si", 0.6219, 0.36, 0.8689]]}, "definitions": "The barrier for holes is the channel's valence edge less the insulator's, and that for electrons is the insulator's conduction edge less the channel's. By our own rule, the glass's valence edge passes over one filled level for every 20 anions, which in oxides usually puts it 0.2 to 0.7 eV under the highest, and with nitrogen can put it further. Its conduction edge passes over up to as many empty levels that are spread over fewer than ten atoms.", "run_times": ["r²SCAN and HSE06 on the channel's crystal (4 atoms): 11 s on 16 vCPUs (Intel Xeon).", "melt, quench and vibrations of the glass with PET-MAD, 6 runs (120 atoms): 1,180 to 2,224 s each on 4 vCPUs (AMD EPYC, Intel Xeon).", "r²SCAN relaxation of the glass in the DFT code, 6 runs (120 atoms): 95 to 246 s each on 16 vCPUs (AMD EPYC, Intel Xeon).", "levels of the glass in the DFT code, once with HSE06 and twice with dielectric-dependent PBE0, 6 runs (120 atoms): 286 to 622 s each on 16 vCPUs (AMD EPYC).", "melt and quench of the insulator on the channel with PET-MAD, 10 runs (297 atoms): 707 to 2,420 s each on 16 vCPUs (AMD EPYC, Intel Xeon).", "r²SCAN relaxation of the stack in the DFT code, 10 runs (387 atoms): 380 to 1,516 s each on 16 vCPUs (AMD EPYC, Intel Xeon)."]}